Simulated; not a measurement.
{"subject": "A step of wet etching: the Ge–Ge bond of GeH(GeH₃)(SiH₃)–GeH₃, attacked in water by water, with 3 further water molecules", "context": "The cluster is a free molecule that stands for one site of SiGe, with no lattice to hold it. The etchant is met in rinses and every aqueous bath. Clusters and etchants are crossed systematically, so this needn't be a workable etch, and one step's rate isn't a film's etch rate.", "cluster_smiles": "[SiH3][GeH:1]([GeH3])[GeH3:2]", "etchant_smiles": "[OH2:3]", "numbered_atoms": "1 is the centre, 2 leaves it, and 3 or an atom like it attacks. Protons on N, O, S and halogens are free to move, so the names are of the starting forms.", "total_charge": 0, "method": {"search": "A learned potential (OrbMol-v2), with a correction for the solvent that we fitted to DFT, searched at random for the complexes, intermediates and saddles, with protons passing directly or by way of the other molecules. It kept only paths on which the named etchant breaks the named bond, though a water may bind the centre too, and which leave the cluster's other bonds whole. So an attack by another of the molecules, on another bond or on a capping group may be faster. Most of that search ran on a quicker network that we taught to copy the potential, which then refined the lowest. All structures are closed shells, so no path by way of radicals, or of the solid's own electrons and holes, was searched.", "structures_and_vibrations": "B3LYP-D4 in PySCF, in a C-PCM continuum of water with SMD's radii (but at least 2 Å for metals), then converged the lowest candidates, followed each saddle downhill to both its ends by relaxations in short steps, and gave the vibrations, by differences of its forces. Its basis is def2-SVP on H to F, and def2-TZVP on heavier atoms without the main groups' f functions, with diffuse functions on N, chalcogens and halogens. Every structure, vibration and energy here is from DFT or beyond. ", "energies": "Final energies are single points by PySCF, in the def2-TZVPD basis with density fitting, in SMD's continuum of water at 25 °C, with SMD18's radii for Br and I and at least 2 Å for each metal. Elements past Kr have def2's scalar-relativistic core potentials, and there is no other relativity, no spin–orbit coupling and no counterpoise correction. The second continuum is C-PCM, with 1.2 times the van der Waals radii (1.32 Å for H, and at least 2.4 Å for metals) and no surface tensions. The values in a vacuum are on the same structures. There most ions with two or more negative charges don't bind their last electrons, which only the basis holds in. CCSD(T) is a composite estimate of its basis limit in a vacuum, with ωB97M-V's solvation energy added: Hartree–Fock in quadruple zeta, MP2's correlation extrapolated from triple and quadruple zeta (both by PySCF), and Psi4's DLPNO-CCSD(T) less its local MP2 in triple zeta, with its normal cut-offs, but for a tight one on pairs and looser ones on triples. The bases are jun-cc-pV(n+d)Z for H, B to F and Al to Cl, cc-pwCVnZ for the d block, and aug-cc-pwCVnZ less its highest diffuse shell for the heavier p block, with core potentials from Cu on. The d block's outer cores and the heavier p block's d shells are correlated, and other cores are frozen. On 14 small reactions of ours, the local approximation was 0.014 eV (0.6% of their mean size) from canonical CCSD(T) on average, and at most 0.04 eV (3%), and bound every complex a little too weakly.", "charges_and_bond_orders": "Charges, Wiberg's bond orders (both in intrinsic atomic orbitals) and frontier levels are ωB97M-V's in SMD. Atoms are numbered by their lines in that point's own structure, and angles are in degrees.", "free_energies": "A free energy adds to each method's energy the zero-point and thermal terms of a rigid rotor and harmonic oscillator, with Grimme's free-rotor entropy for soft modes, at 1 mol/L. Each state is the lowest arrangement that was found for it, with no symmetry number or entropy of conformers, so values are for one bond. Changes of conformer and of hydrogen bonds, the moves of protons away from an intermediate's centre or within the reactants' and products' complexes, and a metal's uptake of water are all taken to be fast.", "barriers_and_rates": "The barrier is the largest rise in free energy along the path, from the separate reactants, their complex, or any intermediate that is reached before that rise's top. B3LYP-D4, with estimated thermal terms, judges which minima off the path are so reached. But where such a minimum seemed deep enough to raise the barrier, and its way in lay within about 30 kJ/mol of that top, ωB97M-V at 25 °C settles it for all methods. Every method's barrier is along the path that is lowest by ωB97M-V, which needn't be its own lowest. Rates are Eyring's, with no tunnelling or recrossing. The continuum is that of pure water at 25 °C at every temperature, which is a rough stand-in for a hot or concentrated bath, and its own entropy is counted in the energy. Bringing molecules together costs a gas's entropy here, so a barrier from the separate reactants probably grows too fast with temperature, by roughly 15 kJ/mol in 100 K, and these rates give no reliable activation energy."}, "known_errors": "These calculations missed their check against measurements, in every method. On 31 measured rates of molecules in water, ωB97M-V's barriers are 13 kJ/mol (17%) off on average, which is over a hundredfold in rate. It orders 49 of 53 clearly different pairs of molecules' rates rightly, but its differences are about as far off as the measured ones are large. Against 19 etch rates of Si, Ge and their compounds, each taken as one site's barrier, it's 27 kJ/mol (30%) off, and orders only 16 of 21 clear pairs rightly, so it doesn't predict selectivities. Its 22 activation energies are 30 kJ/mol (51%) too low on average. No molecule tested an oxidation, fluoride's attack on Si, or any bond of Si or Ge but Si–O, and nothing tested HfO₂, ZrO₂, a low-k film or any III–V compound but AlN. For bonds of Ge, ωB97M-V rightly makes SiGe slower than Si in TMAH, but with a barrier 40 kJ/mol (46%) too high. That of Ge in H₂O₂ is 57 (83%) too high, which wrongly makes it slower than Si there, though it really etches far faster. In our own tests, three new searches in place of the one, with an earlier and less thorough way of following them up, moved 102 barriers by 4 kJ/mol (6%) on average, 13 of them by over 10, and by at most 26. Converging and vibrating the structures again in a triple-zeta basis on every atom moved 21 smaller cases' barriers by 1.2 kJ/mol (1.4%) on average, and by at most 4. The forces leave out the grid's response. Adding it, on a finer grid, moved 34 structures' free energies by 0.3 kJ/mol on average (0.4% of a typical barrier), and by at most 3.", "separate_reactants": {"about": "The zero of every level is the cluster alone at 1 mol/L, and the etchant together with its waters at 13.8 mol/L, which is pure water's 55.3 shared among such clusters, each in the continuum.", "cluster": {"centre": "Ge2", "centre's_charge": -0.03, "centre's_neighbours": [{"atoms": "Ge2–Ge4", "group": "GeH₃, which leaves", "length_ang": 2.439, "bond_order": 0.99, "charge": 0.28}, {"atoms": "Ge2–Si1", "group": "SiH₃", "length_ang": 2.389, "bond_order": 1.0, "charge": 0.44, "angle_from_the_leaving_atom": 111}, {"atoms": "Ge2–Ge3", "group": "GeH₃", "length_ang": 2.439, "bond_order": 0.99, "charge": 0.28, "angle_from_the_leaving_atom": 110}, {"atoms": "Ge2–H8", "group": "H", "length_ang": 1.548, "bond_order": 0.96, "charge": -0.06, "angle_from_the_leaving_atom": 109}], "highest_filled_eV": -9.323, "lowest_empty_eV": 1.135}, "etchant_with_its_waters": {"molecules": "4 H₂O", "highest_filled_eV": -11.552}}, "mechanism": "direct: no adduct of the new group was found to lie on the path", "lowest_path_found": [{"point": "the reactants' complex", "molecules": "Ge₃SiH₁₀ + 4 H₂O", "free_energy_at_25_C_kJ_per_mol": {"ωB97M-V": 19.1, "PBE0-D3(BJ)": 18.5, "r²SCAN-D4": 19.3, "LC-ωPBE-D3(BJ)": 17.7, "ωB97M-V in C-PCM": 32.8}, "energy_without_thermal_terms_by_ωB97M-V_kJ_per_mol": -24.8, "centre": "Ge2", "centre's_charge": -0.03, "centre's_neighbours": [{"atoms": "Ge2–Ge4", "group": "GeH₃, which leaves", "length_ang": 2.44, "bond_order": 0.99, "charge": 0.28}, {"atoms": "Ge2–Si1", "group": "SiH₃", "length_ang": 2.389, "bond_order": 0.99, "charge": 0.45, "angle_from_the_leaving_atom": 110}, {"atoms": "Ge2–Ge3", "group": "GeH₃", "length_ang": 2.438, "bond_order": 0.99, "charge": 0.28, "angle_from_the_leaving_atom": 110}, {"atoms": "Ge2–H12", "group": "H", "length_ang": 1.544, "bond_order": 0.96, "charge": -0.06, "angle_from_the_leaving_atom": 109}]}, {"point": "saddle 1", "what": "Between the two ends of its descents, Ge2–O7 forms, Ge2–O8 forms and Ge2–Ge4 breaks.", "unstable_mode_per_cm": "48i", "that_mode_mostly_changes": ["Ge2–O7", "Ge2–Ge4"], "free_energy_at_25_C_kJ_per_mol": {"ωB97M-V": 174.7, "PBE0-D3(BJ)": 180.3, "r²SCAN-D4": 179.2, "LC-ωPBE-D3(BJ)": 188.7, "ωB97M-V in C-PCM": 195.8}, "energy_without_thermal_terms_by_ωB97M-V_kJ_per_mol": 142.2, "centre": "Ge2", "centre's_charge": 0.46, "centre's_neighbours": [{"atoms": "Ge2–Ge4", "group": "GeH₃, which leaves", "length_ang": 3.991, "bond_order": 0.04, "charge": -0.39}, {"atoms": "Ge2–Si1", "group": "SiH₃", "length_ang": 2.395, "bond_order": 0.98, "charge": 0.45, "angle_from_the_leaving_atom": 64}, {"atoms": "Ge2–Ge3", "group": "GeH₃", "length_ang": 2.44, "bond_order": 0.97, "charge": 0.29, "angle_from_the_leaving_atom": 71}, {"atoms": "Ge2–O7", "group": "OH₂", "length_ang": 3.417, "bond_order": 0, "charge": -0.83, "hydrogen_bonds_accepted": 0, "angle_from_the_leaving_atom": 54}, {"atoms": "Ge2–O8", "group": "OH₂", "length_ang": 1.968, "bond_order": 0.54, "charge": -0.68, "hydrogen_bonds_accepted": 0, "angle_from_the_leaving_atom": 147}, {"atoms": "Ge2–H12", "group": "H", "length_ang": 1.538, "bond_order": 0.96, "charge": -0.05, "angle_from_the_leaving_atom": 116}], "other_imaginary_modes_counted_as_real_per_cm": ["14i"]}, {"point": "intermediate 1", "what": "an intermediate with the bond broken and a new group on the centre", "molecules": "Ge₂SiH₁₁O₂⁺ + GeH₃⁻ + 2 H₂O", "free_energy_at_25_C_kJ_per_mol": {"ωB97M-V": 166.6, "PBE0-D3(BJ)": 174.6, "r²SCAN-D4": 170.8, "LC-ωPBE-D3(BJ)": 185.1, "ωB97M-V in C-PCM": 176.0}, "energy_without_thermal_terms_by_ωB97M-V_kJ_per_mol": 121.9, "centre": "Ge2", "centre's_charge": 0.46, "centre's_neighbours": [{"atoms": "Ge2–Ge4", "group": "GeH₃, which leaves", "length_ang": 4.329, "bond_order": 0, "charge": -0.37}, {"atoms": "Ge2–Si1", "group": "SiH₃", "length_ang": 2.394, "bond_order": 0.97, "charge": 0.45, "angle_from_the_leaving_atom": 62}, {"atoms": "Ge2–Ge3", "group": "GeH₃", "length_ang": 2.439, "bond_order": 0.97, "charge": 0.3, "angle_from_the_leaving_atom": 68}, {"atoms": "Ge2–O6", "group": "OH₂", "length_ang": 2.239, "bond_order": 0.29, "charge": -0.72, "hydrogen_bonds_accepted": 0, "angle_from_the_leaving_atom": 96}, {"atoms": "Ge2–O8", "group": "OH₂", "length_ang": 2.161, "bond_order": 0.35, "charge": -0.7, "hydrogen_bonds_accepted": 0, "angle_from_the_leaving_atom": 89}, {"atoms": "Ge2–H12", "group": "H", "length_ang": 1.537, "bond_order": 0.95, "charge": -0.07, "angle_from_the_leaving_atom": 176}]}, {"point": "saddle 2", "what": "Between the two ends of its descents, Ge2–O8 breaks and H19 moves from O5 to Ge4.", "unstable_mode_per_cm": "1050i", "that_mode_mostly_changes": ["O5–H19", "Ge4–H19"], "free_energy_at_25_C_kJ_per_mol": {"ωB97M-V": 159.0, "PBE0-D3(BJ)": 163.6, "r²SCAN-D4": 154.0, "LC-ωPBE-D3(BJ)": 168.1, "ωB97M-V in C-PCM": 166.1}, "energy_without_thermal_terms_by_ωB97M-V_kJ_per_mol": 134.6, "note": "By ωB97M-V, with the thermal terms, it lies under a neighbouring minimum, and so is no barrier from that side.", "centre": "Ge2", "centre's_charge": 0.47, "centre's_neighbours": [{"atoms": "Ge2–Ge4", "group": "GeH₃, which leaves", "length_ang": 4.048, "bond_order": 0, "charge": -0.17}, {"atoms": "Ge2–Si1", "group": "SiH₃", "length_ang": 2.389, "bond_order": 0.98, "charge": 0.45, "angle_from_the_leaving_atom": 79}, {"atoms": "Ge2–Ge3", "group": "GeH₃", "length_ang": 2.44, "bond_order": 0.97, "charge": 0.27, "angle_from_the_leaving_atom": 76}, {"atoms": "Ge2–O5", "group": "OH₂", "length_ang": 1.943, "bond_order": 0.56, "charge": -0.75, "hydrogen_bonds_accepted": 0, "angle_from_the_leaving_atom": 48}, {"atoms": "Ge2–O8", "group": "OH₂", "length_ang": 2.704, "bond_order": 0.11, "charge": -0.78, "hydrogen_bonds_accepted": 0, "angle_from_the_leaving_atom": 134}, {"atoms": "Ge2–H12", "group": "H", "length_ang": 1.537, "bond_order": 0.95, "charge": -0.06, "angle_from_the_leaving_atom": 146}], "other_changing_bonds": [{"atoms": "Ge4–H19", "length_ang": 1.895, "bond_order": 0.5}, {"atoms": "O5–H19", "length_ang": 1.21, "bond_order": 0.42}]}, {"point": "the products' complex", "molecules": "Ge₂SiH₈O + GeH₄ + 3 H₂O", "free_energy_at_25_C_kJ_per_mol": {"ωB97M-V": 44.2, "PBE0-D3(BJ)": 54.8, "r²SCAN-D4": 48.0, "LC-ωPBE-D3(BJ)": 45.3, "ωB97M-V in C-PCM": 57.3}, "energy_without_thermal_terms_by_ωB97M-V_kJ_per_mol": 6.3, "centre": "Ge2", "centre's_charge": 0.52, "centre's_neighbours": [{"atoms": "Ge2–Ge4", "group": "GeH₄, which leaves", "length_ang": 4.772, "bond_order": 0, "charge": 0.39}, {"atoms": "Ge2–Si1", "group": "SiH₃", "length_ang": 2.395, "bond_order": 0.98, "charge": 0.43}, {"atoms": "Ge2–Ge3", "group": "GeH₃", "length_ang": 2.445, "bond_order": 0.96, "charge": 0.25}, {"atoms": "Ge2–O7", "group": "OH", "length_ang": 1.846, "bond_order": 0.73, "charge": -0.86, "hydrogen_bonds_accepted": 1}, {"atoms": "Ge2–H12", "group": "H", "length_ang": 1.55, "bond_order": 0.93, "charge": -0.09}], "imaginary_modes_counted_as_real_per_cm": ["10i"]}], "barrier": {"at_25_C_kJ_per_mol": {"ωB97M-V": 174.7, "PBE0-D3(BJ)": 180.3, "r²SCAN-D4": 179.2, "LC-ωPBE-D3(BJ)": 188.7, "ωB97M-V in C-PCM": 195.8}, "range_over_the_methods_kJ_per_mol": 21.1, "that_range_as_percent_of_ωB97M-V's_barrier": 12, "by_ωB97M-V_it_runs": "from the separate reactants to saddle 1", "its_parts_by_ωB97M-V_kJ_per_mol": {"energy_in_a_vacuum": 270.5, "the_continuum": -128.3, "zero_point_energy": -5.0, "thermal_enthalpy": 5.0, "minus_T_times_entropy": 32.5}, "the_same_rise_by_the_structures'_B3LYP-D4_kJ_per_mol": 183.1}, "rates": [{"celsius": 25, "barrier_by_ωB97M-V_kJ_per_mol": 174.7, "log10_of_the_rate_per_second_in_pure_water": {"ωB97M-V": -17.8, "PBE0-D3(BJ)": -18.8, "r²SCAN-D4": -18.6, "LC-ωPBE-D3(BJ)": -20.3, "ωB97M-V in C-PCM": -21.5}}, {"celsius": 80, "barrier_by_ωB97M-V_kJ_per_mol": 181.6, "log10_of_the_rate_per_second_in_pure_water": {"ωB97M-V": -14.0, "PBE0-D3(BJ)": -14.8, "r²SCAN-D4": -14.7, "LC-ωPBE-D3(BJ)": -16.1, "ωB97M-V in C-PCM": -17.1}}, {"celsius": 160, "barrier_by_ωB97M-V_kJ_per_mol": 191.8, "log10_of_the_rate_per_second_in_pure_water": {"ωB97M-V": -10.2, "PBE0-D3(BJ)": -10.8, "r²SCAN-D4": -10.7, "LC-ωPBE-D3(BJ)": -11.9, "ωB97M-V in C-PCM": -12.7}}], "another_path": {"mechanism": "direct: no adduct of the new group was found to lie on the path", "points": ["the reactants' complex", {"point": "held point 1", "what": "No lower saddle was found for this part, in which Ge2–O8 forms, Ge2–Ge4 breaks and H24 moves from O8 to O7. In its place this is the structure relaxed with Ge2–Ge4 held apart, from which DFT falls to the bonded side when it's let go.", "force_left_on_that_bond_eV_per_ang": 0.11, "free_energy_at_25_C_kJ_per_mol": {"ωB97M-V": 178.0, "PBE0-D3(BJ)": 176.8, "r²SCAN-D4": 171.8, "LC-ωPBE-D3(BJ)": 190.1, "ωB97M-V in C-PCM": 191.4}, "energy_without_thermal_terms_by_ωB97M-V_kJ_per_mol": 145.2, "centre": "Ge2", "centre's_charge": 0.49, "centre's_neighbours": [{"atoms": "Ge2–Ge4", "group": "GeH₃, which leaves", "length_ang": 3.996, "bond_order": 0.04, "charge": -0.41}, {"atoms": "Ge2–Si1", "group": "SiH₃", "length_ang": 2.401, "bond_order": 0.97, "charge": 0.41, "angle_from_the_leaving_atom": 67}, {"atoms": "Ge2–Ge3", "group": "GeH₃", "length_ang": 2.441, "bond_order": 0.97, "charge": 0.29, "angle_from_the_leaving_atom": 91}, {"atoms": "Ge2–O8", "group": "OH", "length_ang": 1.893, "bond_order": 0.64, "charge": -0.78, "hydrogen_bonds_accepted": 1, "angle_from_the_leaving_atom": 164}, {"atoms": "Ge2–H12", "group": "H", "length_ang": 1.535, "bond_order": 0.95, "charge": -0.07, "angle_from_the_leaving_atom": 74}], "other_imaginary_modes_counted_as_real_per_cm": ["8i"]}, {"point": "intermediate 2", "what": "an intermediate with the bond broken and a new group on the centre", "molecules": "Ge₂SiH₈O + GeH₃⁻ + H₃O⁺ + 2 H₂O", "free_energy_at_25_C_kJ_per_mol": {"ωB97M-V": 165.0, "PBE0-D3(BJ)": 160.2, "r²SCAN-D4": 155.9, "LC-ωPBE-D3(BJ)": 176.7, "ωB97M-V in C-PCM": 184.1}, "energy_without_thermal_terms_by_ωB97M-V_kJ_per_mol": 126.8, "centre": "Ge2", "centre's_charge": 0.5, "centre's_neighbours": [{"atoms": "Ge2–Ge4", "group": "GeH₃, which leaves", "length_ang": 4.117, "bond_order": 0, "charge": -0.37}, {"atoms": "Ge2–Si1", "group": "SiH₃", "length_ang": 2.399, "bond_order": 0.97, "charge": 0.43, "angle_from_the_leaving_atom": 80}, {"atoms": "Ge2–Ge3", "group": "GeH₃", "length_ang": 2.444, "bond_order": 0.96, "charge": 0.26, "angle_from_the_leaving_atom": 80}, {"atoms": "Ge2–O5", "group": "OH", "length_ang": 1.865, "bond_order": 0.69, "charge": -0.8, "hydrogen_bonds_accepted": 1, "angle_from_the_leaving_atom": 52}, {"atoms": "Ge2–H12", "group": "H", "length_ang": 1.542, "bond_order": 0.95, "charge": -0.07, "angle_from_the_leaving_atom": 153}]}, {"point": "saddle 3", "what": "Between the two ends of its descents, H26 moves from O8 to O5.", "unstable_mode_per_cm": "623i", "that_mode_mostly_changes": ["O5–H26", "O8–H26"], "free_energy_at_25_C_kJ_per_mol": {"ωB97M-V": 159.1, "PBE0-D3(BJ)": 153.6, "r²SCAN-D4": 148.9, "LC-ωPBE-D3(BJ)": 169.6, "ωB97M-V in C-PCM": 177.2}, "energy_without_thermal_terms_by_ωB97M-V_kJ_per_mol": 128.9, "note": "By ωB97M-V, with the thermal terms, it lies under a neighbouring minimum, and so is no barrier from that side.", "centre": "Ge2", "centre's_charge": 0.49, "centre's_neighbours": [{"atoms": "Ge2–Ge4", "group": "GeH₃, which leaves", "length_ang": 4.13, "bond_order": 0, "charge": -0.35}, {"atoms": "Ge2–Si1", "group": "SiH₃", "length_ang": 2.398, "bond_order": 0.98, "charge": 0.45, "angle_from_the_leaving_atom": 82}, {"atoms": "Ge2–Ge3", "group": "GeH₃", "length_ang": 2.443, "bond_order": 0.97, "charge": 0.27, "angle_from_the_leaving_atom": 79}, {"atoms": "Ge2–O5", "group": "OH", "length_ang": 1.889, "bond_order": 0.65, "charge": -0.75, "hydrogen_bonds_accepted": 1, "angle_from_the_leaving_atom": 50}, {"atoms": "Ge2–H12", "group": "H", "length_ang": 1.541, "bond_order": 0.95, "charge": -0.06, "angle_from_the_leaving_atom": 150}], "other_changing_bonds": [{"atoms": "O5–H26", "length_ang": 1.224, "bond_order": 0.41}, {"atoms": "O8–H26", "length_ang": 1.196, "bond_order": 0.43}], "other_imaginary_modes_counted_as_real_per_cm": ["45i"]}, {"point": "intermediate 3", "what": "an intermediate with the bond broken and a new group on the centre", "molecules": "Ge₂SiH₉O⁺ + GeH₃⁻ + 3 H₂O", "free_energy_at_25_C_kJ_per_mol": {"ωB97M-V": 161.8, "PBE0-D3(BJ)": 158.7, "r²SCAN-D4": 155.1, "LC-ωPBE-D3(BJ)": 172.9, "ωB97M-V in C-PCM": 176.3}, "energy_without_thermal_terms_by_ωB97M-V_kJ_per_mol": 124.2, "centre": "Ge2", "centre's_charge": 0.49, "centre's_neighbours": [{"atoms": "Ge2–Ge4", "group": "GeH₃, which leaves", "length_ang": 4.294, "bond_order": 0, "charge": -0.29}, {"atoms": "Ge2–Si1", "group": "SiH₃", "length_ang": 2.398, "bond_order": 0.98, "charge": 0.44, "angle_from_the_leaving_atom": 64}, {"atoms": "Ge2–Ge3", "group": "GeH₃", "length_ang": 2.442, "bond_order": 0.97, "charge": 0.29, "angle_from_the_leaving_atom": 117}, {"atoms": "Ge2–O7", "group": "OH₂", "length_ang": 1.914, "bond_order": 0.6, "charge": -0.69, "hydrogen_bonds_accepted": 0, "angle_from_the_leaving_atom": 43}, {"atoms": "Ge2–H12", "group": "H", "length_ang": 1.541, "bond_order": 0.95, "charge": -0.07, "angle_from_the_leaving_atom": 125}]}, {"point": "saddle 4", "what": "Between the two ends of its descents, H23 moves from O7 to Ge4.", "unstable_mode_per_cm": "749i", "that_mode_mostly_changes": ["O7–H23", "Ge4–H23"], "free_energy_at_25_C_kJ_per_mol": {"ωB97M-V": 156.9, "PBE0-D3(BJ)": 152.1, "r²SCAN-D4": 145.8, "LC-ωPBE-D3(BJ)": 164.4, "ωB97M-V in C-PCM": 168.5}, "energy_without_thermal_terms_by_ωB97M-V_kJ_per_mol": 127.0, "note": "By ωB97M-V, with the thermal terms, it lies under a neighbouring minimum, and so is no barrier from that side.", "centre": "Ge2", "centre's_charge": 0.49, "centre's_neighbours": [{"atoms": "Ge2–Ge4", "group": "GeH₃, which leaves", "length_ang": 4.268, "bond_order": 0, "charge": -0.17}, {"atoms": "Ge2–Si1", "group": "SiH₃", "length_ang": 2.398, "bond_order": 0.98, "charge": 0.43, "angle_from_the_leaving_atom": 65}, {"atoms": "Ge2–Ge3", "group": "GeH₃", "length_ang": 2.442, "bond_order": 0.97, "charge": 0.29, "angle_from_the_leaving_atom": 117}, {"atoms": "Ge2–O7", "group": "OH₂", "length_ang": 1.892, "bond_order": 0.64, "charge": -0.72, "hydrogen_bonds_accepted": 0, "angle_from_the_leaving_atom": 41}, {"atoms": "Ge2–H12", "group": "H", "length_ang": 1.543, "bond_order": 0.95, "charge": -0.07, "angle_from_the_leaving_atom": 125}], "other_changing_bonds": [{"atoms": "Ge4–H23", "length_ang": 1.922, "bond_order": 0.46}, {"atoms": "O7–H23", "length_ang": 1.172, "bond_order": 0.45}]}, "the products' complex"], "barrier_at_25_C_kJ_per_mol": {"ωB97M-V": 178.0, "PBE0-D3(BJ)": 176.8, "r²SCAN-D4": 171.8, "LC-ωPBE-D3(BJ)": 190.1, "ωB97M-V in C-PCM": 191.4}}, "net_reaction": {"about": "That bond's reaction with the neutral reagent, between separate molecules in the continuum with no explicit water, each at 1 mol/L but for water, which is pure. Against eight measured equilibria, ωB97M-V's net reactions are 28 kJ/mol (109%) too favourable for the four in which HF replaces a borate's OH, and 6 (47%) off on average for the rest.", "smiles": "O + [SiH3][GeH]([GeH3])[GeH3] >> [GeH4] + [OH][GeH]([SiH3])[GeH3]", "free_energy_at_25_C_kJ_per_mol": {"ωB97M-V": 17.9, "PBE0-D3(BJ)": 29.8, "r²SCAN-D4": 18.9, "LC-ωPBE-D3(BJ)": 23.6, "CCSD(T)": 25.6, "ωB97M-V in C-PCM": 18.3}, "energy_without_thermal_terms_by_ωB97M-V_kJ_per_mol": 37.8}, "other_saddles_or_held_points": {"about": "These are the structures' own B3LYP-D4 energies, with no thermal terms, above the reactants' complex. None is on the paths above.", "list": [{"between": ["the reactants' complex", "a side reaction's product"], "is_a_saddle": true, "energy_kJ_per_mol": 156.4, "changing_bonds_ang": ["Ge–Ge 3.35", "Ge–H 2.73", "Ge–H 1.61"]}, {"between": ["the reactants' complex", "the products' complex"], "is_a_saddle": true, "energy_kJ_per_mol": 173.7, "changing_bonds_ang": ["Ge–Ge 3.09", "Ge–O 2.02"]}]}, "starts_in_the_search": 9077, "series": ["GeH–GeH₃, with SiH₃ or GeH₃ on the centre, in which what changes is the number of GeH₃ groups on the centre", "GeH(GeH₃)(SiH₃)–GeH₃ with each etchant"], "structures_ang": {"the separate cluster": ["Si -0.802 1.005 1.896", "Ge -0.627 -0.116 -0.207", "Ge 0.534 1.290 -1.828", "Ge 0.560 -2.231 0.048", "H -1.515 0.162 2.893", "H -1.540 2.289 1.757", "H 0.556 1.301 2.423", "H -2.052 -0.408 -0.736", "H 0.637 0.581 -3.195", "H 1.963 1.597 -1.334", "H -0.204 2.631 -2.033", "H -0.168 -3.163 1.040", "H 0.675 -2.961 -1.307", "H 1.985 -1.978 0.582"], "the reactants' complex": ["Si 3.427 -0.936 0.849", "Ge 1.327 -0.241 -0.056", "Ge 0.821 -1.508 -2.077", "Ge 1.395 2.144 -0.568", "O -2.502 -1.627 -0.113", "O -2.216 0.896 -1.170", "O -2.332 -0.563 2.424", "O -1.956 1.945 1.354", "H 3.418 -2.386 1.180", "H 4.507 -0.692 -0.144", "H 3.754 -0.178 2.087", "H 0.225 -0.497 0.993", "H 2.040 -1.494 -3.023", "H -0.375 -0.891 -2.831", "H 0.484 -2.978 -1.749", "H 0.370 2.503 -1.665", "H 1.073 2.987 0.686", "H 2.797 2.548 -1.073", "H -1.380 0.920 -1.661", "H -2.472 -1.336 0.832", "H -2.318 -0.047 -0.889", "H -1.993 1.649 0.409", "H -3.383 -2.012 -0.233", "H -2.148 0.364 2.129", "H -1.058 2.290 1.472", "H -1.506 -0.860 2.837"], "saddle 1": ["Si 2.092 0.724 0.759", "Ge 0.132 0.564 -0.609", "Ge -1.599 -1.132 -0.326", "Ge 1.828 -2.909 0.389", "O -3.014 2.527 -1.332", "O -1.372 1.753 2.519", "O 1.824 -1.525 -2.719", "O -0.821 2.170 0.012", "H 1.955 -0.108 1.975", "H 3.293 0.344 -0.019", "H 2.210 2.152 1.163", "H 0.342 1.016 -2.064", "H -1.359 -2.327 -1.260", "H -1.625 -1.591 1.141", "H -2.950 -0.469 -0.674", "H 3.224 -2.995 1.167", "H 0.933 -2.900 1.711", "H 1.702 -4.488 0.148", "H -3.354 1.640 -1.539", "H -2.865 2.946 -2.195", "H -0.644 2.040 3.095", "H -1.414 0.789 2.635", "H 1.805 -1.871 -1.789", "H 2.421 -0.762 -2.670", "H -1.072 2.074 0.991", "H -1.675 2.339 -0.512"], "intermediate 1": ["Si 1.886 -1.091 0.585", "Ge 1.063 1.156 0.510", "Ge -1.134 1.959 -0.181", "Ge -1.326 -1.970 -1.296", "O 0.784 -0.060 -3.142", "O 0.241 0.936 2.581", "O -1.543 -1.028 2.668", "O 1.991 1.488 -1.413", "H 3.037 -1.097 1.528", "H 0.846 -2.007 1.102", "H 2.355 -1.527 -0.750", "H 2.000 2.223 1.097", "H -2.243 1.100 0.444", "H -1.278 3.411 0.322", "H -1.246 1.940 -1.713", "H -0.932 -3.493 -0.997", "H -1.983 -1.737 0.150", "H -2.727 -2.334 -1.987", "H 0.157 -0.599 -2.579", "H 0.206 0.424 -3.754", "H 0.905 0.787 3.274", "H 1.944 2.417 -1.693", "H -1.688 -1.317 1.742", "H -0.435 0.200 2.667", "H -2.415 -0.728 2.970", "H 1.534 0.948 -2.136"], "saddle 2": ["Si 1.871 -1.415 0.955", "Ge 1.027 0.339 -0.430", "Ge -1.095 1.401 0.138", "Ge -1.747 -2.534 -1.095", "O 0.558 -0.677 -2.018", "O 0.028 1.208 3.735", "O -0.564 1.003 -3.820", "O 1.918 1.637 1.768", "H 1.696 -2.727 0.283", "H 3.314 -1.202 1.228", "H 1.126 -1.425 2.238", "H 2.073 1.273 -1.058", "H -1.804 0.592 1.242", "H -0.865 2.838 0.645", "H -2.005 1.445 -1.106", "H -1.846 -4.039 -1.562", "H -1.823 -2.749 0.468", "H -3.236 -2.082 -1.360", "H -0.343 -1.430 -1.728", "H 0.181 -0.078 -2.721", "H 0.320 0.492 4.321", "H 1.247 1.525 2.483", "H 0.051 1.676 -4.154", "H -0.760 0.853 3.293", "H -1.202 1.501 -3.282", "H 1.879 2.577 1.536"], "the products' complex": ["Si 0.247 2.947 0.748", "Ge 1.156 1.337 -0.774", "Ge 1.788 -0.860 0.093", "Ge -0.601 -0.231 3.376", "O 0.285 -1.200 -3.437", "O -2.270 -0.176 -0.690", "O -0.226 1.093 -1.974", "O -1.257 -2.564 -1.603", "H -1.030 2.451 1.316", "H -0.011 4.219 0.023", "H 1.210 3.206 1.848", "H 2.328 1.941 -1.589", "H 2.856 -0.710 1.194", "H 0.567 -1.593 0.677", "H 2.377 -1.713 -1.051", "H -1.114 0.504 4.628", "H -0.201 -1.669 3.747", "H 0.619 0.511 2.809", "H 1.214 -1.427 -3.276", "H -0.224 -1.770 -2.808", "H -1.718 -0.267 2.319", "H -2.090 -0.092 0.260", "H -1.560 0.361 -1.130", "H -0.017 0.341 -2.581", "H -1.670 -1.753 -1.212", "H -0.660 -2.888 -0.911"], "held point 1": ["Si -0.699 1.464 -1.178", "Ge 0.658 -0.490 -0.852", "Ge 2.906 -0.415 -1.800", "Ge 1.533 2.489 1.665", "O -0.871 0.240 2.670", "O -2.773 -0.855 1.100", "O -2.221 -2.661 -0.561", "O -0.224 -1.888 -1.775", "H -1.653 1.695 -0.071", "H -1.471 1.236 -2.432", "H 0.159 2.657 -1.375", "H 0.617 -1.111 0.552", "H 2.841 0.152 -3.231", "H 3.491 -1.840 -1.849", "H 3.814 0.485 -0.942", "H 2.486 2.791 2.916", "H 0.943 3.974 1.578", "H 2.670 2.737 0.568", "H -0.357 -0.439 3.134", "H -0.182 0.834 2.267", "H -2.429 -1.932 0.164", "H -3.455 -1.135 1.730", "H -1.994 -3.486 -0.097", "H -1.354 -2.342 -1.127", "H -2.035 -0.474 1.651", "H -0.398 -1.685 -2.709"], "intermediate 2": ["Si 2.842 -1.242 1.846", "Ge 1.428 0.446 0.893", "Ge 1.292 0.412 -1.547", "Ge -0.983 -2.850 0.370", "O -0.281 0.147 1.576", "O -0.841 3.651 -0.381", "O -2.488 -0.049 -1.666", "O -2.036 1.466 0.389", "H 2.734 -2.501 1.069", "H 4.253 -0.773 1.811", "H 2.448 -1.495 3.255", "H 1.723 1.855 1.446", "H 2.695 0.661 -2.137", "H 0.789 -0.964 -2.019", "H 0.334 1.499 -2.072", "H -1.863 -2.580 -0.954", "H -1.845 -4.123 0.812", "H 0.127 -3.690 -0.413", "H -1.591 2.325 0.084", "H -0.541 -0.801 1.361", "H -0.545 4.178 0.378", "H -0.024 3.388 -0.837", "H -2.244 -0.958 -1.387", "H -1.852 0.169 -2.368", "H -2.232 0.906 -0.441", "H -1.301 0.922 0.929"], "saddle 3": ["Si 2.815 -1.142 1.903", "Ge 1.394 0.484 0.862", "Ge 1.272 0.411 -1.577", "Ge -0.987 -2.842 0.290", "O -0.336 0.103 1.518", "O -0.688 3.646 -0.243", "O -2.536 -0.023 -1.681", "O -2.048 1.459 0.477", "H 2.718 -2.436 1.186", "H 4.217 -0.653 1.847", "H 2.412 -1.324 3.321", "H 1.591 1.907 1.418", "H 2.662 0.739 -2.157", "H 0.857 -1.001 -2.026", "H 0.250 1.433 -2.108", "H -1.891 -2.604 -1.019", "H -1.820 -4.111 0.786", "H 0.131 -3.676 -0.483", "H -1.583 2.297 0.186", "H -0.578 -0.854 1.265", "H 0.019 3.748 0.415", "H -0.221 3.411 -1.062", "H -2.288 -0.934 -1.420", "H -1.882 0.219 -2.357", "H -2.270 0.949 -0.359", "H -1.210 0.797 1.017"], "intermediate 3": ["Si 1.551 2.587 0.388", "Ge 2.045 0.397 -0.457", "Ge 2.227 -1.433 1.150", "Ge -1.908 1.890 -1.227", "O -0.281 -2.427 -1.560", "O -1.482 -0.084 1.862", "O 0.584 -0.028 -1.618", "O -1.509 -2.618 0.818", "H 0.363 2.545 1.271", "H 1.346 3.551 -0.718", "H 2.740 2.995 1.183", "H 3.205 0.403 -1.471", "H 1.189 -1.269 2.271", "H 2.027 -2.780 0.437", "H 3.643 -1.368 1.753", "H -2.653 1.773 0.181", "H -1.808 3.473 -1.228", "H -3.215 1.771 -2.119", "H -0.940 -2.551 -2.261", "H -0.779 -2.534 -0.702", "H -1.810 0.572 1.216", "H -0.542 0.130 1.972", "H -0.258 0.611 -1.514", "H 0.239 -1.003 -1.592", "H -2.434 -2.903 0.769", "H -1.539 -1.702 1.195"], "saddle 4": ["Si 1.561 2.576 0.430", "Ge 2.029 0.404 -0.469", "Ge 2.237 -1.436 1.123", "Ge -1.905 1.854 -1.265", "O -0.318 -2.424 -1.565", "O -1.456 -0.079 1.887", "O 0.566 0.024 -1.607", "O -1.514 -2.617 0.846", "H 0.362 2.528 1.301", "H 1.364 3.570 -0.652", "H 2.741 2.967 1.245", "H 3.203 0.434 -1.470", "H 1.227 -1.275 2.271", "H 2.013 -2.781 0.414", "H 3.665 -1.390 1.701", "H -2.649 1.757 0.133", "H -1.770 3.423 -1.341", "H -3.156 1.654 -2.206", "H -0.990 -2.539 -2.254", "H -0.802 -2.531 -0.702", "H -1.783 0.573 1.239", "H -0.513 0.127 1.986", "H -0.371 0.718 -1.489", "H 0.232 -0.938 -1.589", "H -2.441 -2.897 0.813", "H -1.533 -1.702 1.223"]}, "run_times": ["search by a learned potential (OrbMol-v2) plus a model of solvation (26 atoms): 821 s on 32 vCPUs (AMD EPYC).", "convergence of saddles, with the descents to their ends, by B3LYP-D4 in C-PCM water, in PySCF, 6 runs (26 atoms): 786 to 3,244 s each on 8 vCPUs (AMD EPYC, Intel Xeon).", "relaxation of the lowest candidates by B3LYP-D4 in C-PCM water, in PySCF, 5 runs (26 atoms): 402 to 1,027 s each on 8 vCPUs (AMD EPYC).", "vibrations by B3LYP-D4 in C-PCM water, in PySCF, 11 runs (14 to 26 atoms): 206 to 1,444 s each on 16 vCPUs (AMD EPYC, Intel Xeon).", "def2-TZVPD single points in PySCF, in four functionals in SMD water, and in ωB97M-V also in C-PCM and a vacuum, 17 runs (3 to 26 atoms): 18 to 1,129 s each on 4 vCPUs (AMD EPYC, Intel Xeon).", "search by a learned potential (OrbMol-v2) plus a model of solvation, 3 runs (12 to 14 atoms): 17 to 287 s each on 16 vCPUs (AMD EPYC).", "relaxation of the lowest candidates by B3LYP-D4 in C-PCM water, in PySCF, 5 runs (3 to 14 atoms): 17 to 133 s each on 4 vCPUs (AMD EPYC).", "vibrations by B3LYP-D4 in C-PCM water, in PySCF, 4 runs (3 to 12 atoms): 7 to 273 s each on 4 vCPUs (AMD EPYC, Intel Xeon).", "search by a learned potential (OrbMol-v2) plus a model of solvation, 2 runs (3 to 5 atoms): 10 to 15 s each on 4 vCPUs (AMD EPYC)."]}